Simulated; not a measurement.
{"formula": "PbYb2S4", "space_group": "Pnma", "property": "surface energy and work function", "of": {"face": "(0 0 1)", "termination": "S, with S at 0.12 Å and Pb at 1.04 Å beneath it as cut"}, "method": {"name": "r²SCAN+rVV10 on a slab", "program": "dft", "known_error": "In our r²SCAN tests on four faces of Fe and Ni, work functions were 0.25 to 1.0 eV too low, and Fe's mean surface energy matched measurement; other magnets' are untested."}, "notes": ["The slab was started in the crystal's magnetic order, and no other was tried at the face.", "Its f electrons can settle in other orbitals than the crystal's, which isn't checked directly. In our tests that moved a metal's surface energy by about 0.1 J/m², and made an oxide's far too high.", "The surface stress is rough: in our test on one face of a metal, it went from 0.8 to 1.9 N/m with the mesh and the thickness.", "The moments are sizes, for each element's outermost atoms, however deep those lie. Each is within a sphere whose radius is about 0.4 of its atom's shortest bond, so a change in that bond at the face changes the value by that alone.", "The cut breaks 8.2 Pb–S (2.94 Å) and 4.1 Yb–S (2.73 Å) bonds per nm², for the two new faces together.", "The slab is bare and stoichiometric. A learned potential (PET-OMat) chose its cut and starting positions, from which r²SCAN+rVV10 relaxed it, with its middle held. A reconstruction may have been missed, and no other thickness was tried.", "The values leave out spin–orbit coupling.", "The remaining notes are on the crystal's structure and ground state.", "r²SCAN binds trivalent Yb too weakly, by about 0.6 eV for each Yb atom beyond its usual error, and divalent YbCl₂ by 0.4, in our tests against measurement. It also puts Yb's filled 4f levels too high, which narrows the gap of a compound of divalent Yb or closes it.", "r²SCAN+rVV10 can give a metal moments that are too large, or that the real one lacks, and can choose the wrong order."], "caution": "Some of these results are doubtful; see the notes after them.", "structure": {"cell": {"a": 11.668, "b": 4.196, "c": 13.86}, "sites": [["Pb", "4c", 0.2464, 0.25, 0.1426], ["Yb", "4c", 0.0459, 0.25, 0.8863], ["Yb", "4c", 0.155, 0.25, 0.3847], ["S", "4c", 0.0066, 0.25, 0.5316], ["S", "4c", 0.0306, 0.25, 0.2179], ["S", "4c", 0.2425, 0.25, 0.7906], ["S", "4c", 0.3518, 0.25, 0.5004]], "relaxed_in": "r²SCAN+rVV10", "starting_structure": "a calculated one from the Materials Project", "slab": {"atoms": 28, "thickness_A": 13.9, "surface_cell": {"a": 4.2, "b": 11.67, "gamma": 90.0}}}, "values": {"surface_energy_J_per_m2": null, "work_function_eV": 5.03, "tensile_surface_stress_averaged_over_directions_N_per_m": 0.2, "outer_atoms_move_out_from_slab_middle_A": {"S": 0.04}, "moment_within_spheres_of_topmost_atoms_μB": {"Yb": 0.46}, "their_moment_within_spheres_in_the_crystal_μB": {"Yb": 0.4}}, "ground_state": {"method": "r²SCAN+rVV10", "program": "dft", "energy_above_hull_meV_per_atom": 93, "magnetic_order": "ferromagnetic", "kind_of_order_is_decided_in_this_method": false}, "notes_on_the_results": {"notes": ["Relaxed in a learned potential, the crystal would itself distort in this face's cell. That may have lowered the surface energy by up to 1.00 J/m², so it isn't given as a value. The slab's free planes may have distorted too, so its other values are less sure.", "The final run, on a finer mesh than the relaxation's, leaves forces of up to 0.19 eV/Å, so the moves are rough.", "The remaining notes are on the crystal's structure and ground state.", "Another structure of this formula, one from the Materials Project in space group Pnma too but with its atoms arranged differently, lies 46 meV per atom below the crystal.", "The magnetic order is undecided, since the lowest states are too close to rank with confidence.", "With an open 4f shell on Yb, the crystal may really have a gap: in our tests r²SCAN left none in NaYbS₂, to which HSE06 gave 2.2 eV."]}, "run_times": {"this_property": ["The learned potential PET-OMat, first guess at the structure, which DFT may not use (28 atoms): 16 s on 4 vCPUs (AMD EPYC).", "The learned potential PET-OMat, screening and relaxations of candidate slabs, 4 runs: from 2.5 min (at most 96 atoms, 1 face) to 8.5 min (at most 96 atoms, 13 faces) on 16 vCPUs, summing to 21 min.", "r²SCAN+rVV10 relaxation in a fixed cell, 5 runs (spin-polarised, cell with vacuum): from 2.9 min (28 atoms, 36 k-points, 10 steps) to 67 min (84 atoms, 9 k-points, 21 steps) on 16 vCPUs, summing to 2.1 h.", "r²SCAN+rVV10 single point, 6 runs (spin-polarised): from 1.9 min (28 atoms, 65 k-points, cell with vacuum) to 7.5 min (28 atoms, 340 k-points) on 16 vCPUs, summing to 27 min.", "r²SCAN+rVV10 single point, 2 runs (84 atoms, 20 k-points, spin-polarised, cell with vacuum): 13 to 14 min each on 32 vCPUs (Intel Xeon).", "Together these used 60 vCPU-hours.", "These runs were for 5 cuts of its faces together."]}}